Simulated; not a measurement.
{"formula": "Zn2InTaN4", "space_group": "Pmn2_1", "property": "band gap", "method": {"name": "HSE06, without phonons or spin–orbit coupling, but for the values that name the coupling", "program": "dft", "known_error": "In our tests on 150 semiconductors to which it gave 1 to 4 eV, HSE06 missed the measured gap by 0.3 eV on average, and was up to about 1 eV too narrow in ionic ones."}, "notes": ["The change that spin–orbit coupling makes to the gap is from HSE06 made self-consistent with it.", "Coordinates of k are in the reciprocal axes of the conventional cell."], "structure": {"cell": {"a": 6.777, "b": 5.769, "c": 5.419}, "sites": [["Zn", "4b", 0.249, 0.1678, 0], ["In", "2a", 0, 0.3282, 0.4992], ["Ta", "2a", 0, 0.6768, 0.0015], ["N", "2a", 0, 0.3522, 0.8986], ["N", "2a", 0, 0.6815, 0.3596], ["N", "4b", 0.2342, 0.8355, 0.8777]], "relaxed_in": "r²SCAN", "starting_structure": "a calculated one from the Alexandria database"}, "values": {"band_gap_eV": 2.95, "gap_type": "indirect", "valence_top_at": "zone-boundary point k = (0, 0.5, 0)", "conduction_bottom_at": "Γ", "least_direct_gap_eV": 3.16, "least_direct_gap_at": "Γ", "band_gap_with_spin_orbit_eV": 2.95, "least_direct_gap_with_spin_orbit_eV": 3.16}, "ground_state": {"method": "r²SCAN", "program": "dft", "energy_above_hull_meV_per_atom": 0, "band_gap_eV": 2.14, "band_gap_with_spin_orbit_eV": 2.14, "magnetic_order": "none"}, "run_times": {"this_property": ["HSE06 single point with band energies, 2 runs (16 atoms): 18 s (3×3×3 k-mesh, bands at 1 k-point) and 39 s (54 k-points, bands at 7 k-points) on 16 vCPUs (AMD EPYC).", "HSE06+SOC single point with band energies (16 atoms, 3×3×3 k-mesh, bands at 1 k-point): 2.5 min on 16 vCPUs (AMD EPYC).", "Together these used 55 vCPU-minutes."]}}